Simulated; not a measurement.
{"formula": "Y2Zr3Ni2", "space_group": "C2/m", "property": "optical response and colour of a metal", "method": {"name": "r²SCAN", "program": "dft", "known_error": "In our tests on 21 metals, its reflectance near 633 nm missed the measured one by 4 percentage points in the median, but by 19 to 28 in copper, TiN and AuAl₂, and in an earlier test by 38 in VN."}, "notes": ["The spectrum is that of independent particles, without local fields or spin–orbit coupling. The free electrons' damping isn't calculated, but taken as 0.1 eV. The transitions between bands are smeared by 0.1 eV, and their lifetimes, which would smooth peaks and dips, are left out.", "A reflectance is a flat surface's at normal incidence, and the colour is that of its mirror reflection in daylight. They and ε are means over polarisations. The film is free-standing and has that mean ε, and the sunlight is AM1.5G. The sphere is far smaller than the wavelength, and a value for a range is a mean over photon energy.", "The lowest plasmon is taken as the first energy at which ε₁ rises through zero with an ε₂ under 2, or under 5 if that zero is sharp. The strongest peak of energy loss can lie far higher. Over 8 eV ε₁ often grazes zero, so the plasmon can be many eV wide, and another zero could have counted. Its energy hasn't been tested against measurement."], "structure": {"cell": {"a": 11.418, "b": 3.439, "c": 8.399, "beta": 112.34}, "sites": [["Y", "4i", 0.3444, 0, 0.2017], ["Zr", "2a", 0, 0, 0], ["Zr", "4i", 0.118, 0, 0.4307], ["Ni", "4i", 0.3513, 0, 0.7782]], "relaxed_in": "r²SCAN", "starting_structure": "a calculated one from the Alexandria database"}, "values": {"unscreened_plasma_energy_of_free_electrons_eV": 2.89, "least_unscreened_plasma_energy_over_polarisations_eV": 2.2, "polarisation_of_plasmon_and_onset": "in the direction in which the crystal conducts best", "lowest_plasmon_eV": 13.9, "interband_onset_eV": null, "reflectance_percent": {"450 nm": 53, "550 nm": 55, "633 nm": 55, "650 nm": 56}, "permittivity_at_633_nm": {"ε1": -1.0, "ε2": 20}, "interband_ε2": {"0.5 eV": 68, "0.75 eV": 49, "1 eV": 41, "1.25 eV": 32, "1.5 eV": 26, "2 eV": 20, "3 eV": 13, "5 eV": 6.7}, "plasmonic_quality_−ε1/ε2_at_633_nm": 0.05, "colour_CIELAB": {"L*": 79, "a*": 0, "b*": 2, "C*": 2}, "sunlight_absorbed_by_an_opaque_piece_percent": 41, "daylight_through_a_10_nm_film_percent": 23, "width_of_hyperbolic_range_eV": 0.0, "absorption_of_a_small_sphere_in_water_um2_per_um3": {"400 to 700 nm": 16, "700 to 1350 nm": 5.1}, "mean_interband_ε2_from_800_to_2500_nm": 41}, "ground_state": {"method": "r²SCAN", "program": "dft", "energy_above_hull_meV_per_atom": 63, "magnetic_order": "none"}, "notes_on_the_results": {"notes": ["The free electrons' plasma energy is 2.89 eV (3.2 along b, 3.2 at 33° from c and 2.2 at 11° from a). The plasmon is given for light polarised in the direction in which the crystal conducts best. That polarisation's ε₁ first rises through zero at 1.70 eV, but with an ε₂ of 23 that is too damped to count as a plasmon. The lowest zero that is sharp, or has little loss, is the plasmon at 13.90 eV.", "For light polarised in the direction in which the crystal conducts best, the ε₂ of the transitions between bands is already over 1 at 0.3 eV, the lowest energy that is looked at, so no onset is given. A clear window, in which it stays under 1 just above the plasmon, is looked for only where the plasmon lies under 5 eV.", "At 633 nm, by axis, ε is −3.6 + 17i at 21° from a, −1.7 + 18i at 43° from c and 2.2 + 26i along b. Depending on the polarisation, the reflectance runs from 54 to 57%, a contrast of 2 points by the unrounded values.", "The absorption of a small sphere of it in water has no strong, clear peak between 0.5 and 5 eV, but rises to 78 μm² per μm³ by 5 eV. The sphere's plasmon needs ε₁ near −3.5 and a small ε₂.", "From 0.47 eV to 1.08 eV, ε₁ is negative for one polarisation and positive for another, and that is the widest of several such stretches. But to count as hyperbolic it has to be larger in size than ε₂ in both, and no such range is 0.05 eV wide. Within that stretch it comes nearest at 0.76 eV, where ε is −18 + 42i at 39° from c and 16 + 55i at 17° from a."]}, "run_times": {"this_property": ["r²SCAN single point with independent-particle optics (7 atoms, 432 k-points, 128 bands, k·p interpolation between the k-points): 2.1 min on 4 vCPUs (Intel Xeon)."]}}